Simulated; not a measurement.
{"formula": "MgCr4O8", "space_group": "R-3m", "property": "Bader charges", "method": {"name": "r²SCAN+U (U = 1 eV on Cr), with Bader's analysis of the density", "program": "our DFT code", "known_error": "In our tests on over 100 crystals, our DFT code's and VASP's mean charges of an element differed by 0.01 e in the median, and by about 0.3 e at most, in perchlorates, where our DFT code's match a calculation with all the electrons."}, "notes": ["Sites are numbered by element in the order of the structure's list, and are given only where an element's atoms differ by 0.05 e or more.", "A Bader charge is not an oxidation state: in a salt it's usually smaller, and in an alloy it also counts how the atoms share the space.", "Our own script averages the atoms' charges, and gives any maximum of the density on a bond between two like atoms of a non-metal or metalloid to those atoms.", "Electrons between the atoms, as in an electride, count as an atom's unless the density has a maximum there.", "The remaining notes are on the crystal's structure and ground state.", "r²SCAN+U can choose the wrong magnetic order, or give one to a crystal that really has none."], "caution": "The crystal's structure or ground state is in some doubt; see the notes after the results.", "structure": {"cell": {"a": 5.854, "c": 29.025}, "sites": [["Mg", "6c", 0, 0, 0.0635], ["Cr", "6c", 0, 0, 0.25], ["Cr", "9d", 0.5, 0, 0.5], ["Cr", "9e", 0.5, 0, 0], ["O", "6c", 0, 0, 0.1304], ["O", "6c", 0, 0, 0.3637], ["O", "18h", 0.1417, 0.8583, 0.2032], ["O", "18h", 0.1524, 0.8476, 0.7065]], "relaxed_in": "r²SCAN+U (U = 1 eV on Cr)", "starting_structure": "a calculated one from the Open Quantum Materials Database"}, "values": {"mean_charges_e": {"Mg": 1.76, "Cr": 1.95, "O": -1.2}, "charges_of_unlike_sites_e": {"Cr1": 1.88, "Cr2": 2.03, "Cr3": 1.93, "O1": -1.29, "O2": -1.09, "O3": -1.07, "O4": -1.33}, "mean_basin_volumes_Å3": {"Mg": 5.2, "Cr": 7.3, "O": 13.6}}, "ground_state": {"method": "r²SCAN+U", "program": "our DFT code", "energy_above_hull_meV_per_atom": 98, "magnetic_order": "ferrimagnetic", "kind_of_order_is_decided_in_this_method": false}, "notes_on_the_results": {"notes": ["The remaining notes are on the crystal's structure and ground state.", "The magnetic order is undecided, since the lowest states are too close to rank with confidence.", "The crystal comes out as a metal with its U, which suits insulators: a U favours moments, and an order of charges or orbitals that would open a gap can be missed."]}, "run_times": {"this_property": ["Our DFT code, r²SCAN+U single point with Bader charges (26 atoms, 338 k-points, spin-polarised): 66 s on 16 vCPUs (AMD EPYC)."]}}